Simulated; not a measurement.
{"formula": "CaTiVO5", "space_group": "C2/c", "property": "infrared spectrum", "method": {"name": "r²SCAN+U (U = 1.4 eV on Ti and 1 eV on V), from the harmonic vibrations at Γ and the Born charges, with those charges from Berry phases, and with the electronic permittivity in HSE06", "program": "dft", "known_error": "In our tests of r²SCAN on 200 measured infrared and Raman lines of 41 crystals, half of the frequencies were within 1.6% and nine in ten within 7%, soft ones worst, but no intensity was compared with a measurement; none of those tests was on a magnet."}, "notes": ["In our tests HSE06's electronic permittivity was 5% below the measured one in MnO, and 7 to 25% below PBEsol+U's in four oxides.", "By symmetry, the optical modes are 9Ag + 12Bg, seen in Raman spectra alone; and 11Au + 13Bu, seen in infrared spectra alone.", "Only a few kinds of bond are examined in naming a mode's motion, so it may also stretch others.", "The lines are at their harmonic, transverse frequencies. Stability away from Γ wasn't calculated. Intensities are areas, averaged over directions and for a mole of the formula as it's written. A relative one has the largest as 100, and is null where symmetry forbids the line. Brackets give the direction of the field that is absorbed. Only the main shares of the kinetic energy are given.", "The remaining notes are on the crystal's structure and ground state.", "r²SCAN+U can choose the wrong magnetic order, or give one to a crystal that really has none.", "A U can give moments to a compound with one d electron that really has none, as it does the metal SrVO₃, and VO₂, whose ions really pair."], "caution": "Some of these results are doubtful; see the notes after them.", "values": {"infrared_active_lines": 24, "strongest_line_cm-1": 19, "its_intensity_km_per_mol": 2042, "total_intensity_km_per_mol": 13673, "highest_polar_longitudinal_frequency_cm-1": 884, "lines": [{"frequency_cm-1": 19, "symmetry": "Bu (⊥ b)", "relative_intensity": 100, "raman_active": false, "kinetic_energy": "Ti 70%, O 22%", "motion": "stretches Ti–O"}, {"frequency_cm-1": 56, "symmetry": "Bg", "relative_intensity": null, "raman_active": true, "kinetic_energy": "O 56%, Ca 39%"}, {"frequency_cm-1": 99, "symmetry": "Bu (⊥ b)", "relative_intensity": 9, "raman_active": false, "kinetic_energy": "Ca 68%, O 17%"}, {"frequency_cm-1": 121, "symmetry": "Bu (⊥ b)", "relative_intensity": 15, "raman_active": false, "kinetic_energy": "O 39%, Ti 37%, V 17%"}, {"frequency_cm-1": 121, "symmetry": "Bg", "relative_intensity": null, "raman_active": true, "kinetic_energy": "Ca 43%, O 32%, V 25%"}, {"frequency_cm-1": 135, "symmetry": "Ag", "relative_intensity": null, "raman_active": true, "kinetic_energy": "O 56%, V 26%, Ca 18%"}, {"frequency_cm-1": 136, "symmetry": "Au (∥ b)", "relative_intensity": 0, "raman_active": false, "kinetic_energy": "O 57%, Ti 31%"}, {"frequency_cm-1": 149, "symmetry": "Bg", "relative_intensity": null, "raman_active": true, "kinetic_energy": "O 49%, V 26%, Ca 25%"}, {"frequency_cm-1": 183, "symmetry": "Bu (⊥ b)", "relative_intensity": 20, "raman_active": false, "kinetic_energy": "O 60%, Ca 24%"}, {"frequency_cm-1": 193, "symmetry": "Bg", "relative_intensity": null, "raman_active": true, "kinetic_energy": "Ca 54%, O 31%"}, {"frequency_cm-1": 197, "symmetry": "Bu (⊥ b)", "relative_intensity": 0, "raman_active": false, "kinetic_energy": "O 48%, Ca 39%"}, {"frequency_cm-1": 233, "symmetry": "Bg", "relative_intensity": null, "raman_active": true, "kinetic_energy": "V 38%, Ca 32%, O 29%"}, {"frequency_cm-1": 233, "symmetry": "Au (∥ b)", "relative_intensity": 0, "raman_active": false, "kinetic_energy": "O 41%, Ca 40%"}, {"frequency_cm-1": 235, "symmetry": "Ag", "relative_intensity": null, "raman_active": true, "kinetic_energy": "Ca 53%, O 34%"}, {"frequency_cm-1": 244, "symmetry": "Bu (⊥ b)", "relative_intensity": 85, "raman_active": false, "kinetic_energy": "Ti 54%, O 35%"}, {"frequency_cm-1": 252, "symmetry": "Au (∥ b)", "relative_intensity": 48, "raman_active": false, "kinetic_energy": "O 57%, Ti 33%"}, {"frequency_cm-1": 256, "symmetry": "Ag", "relative_intensity": null, "raman_active": true, "kinetic_energy": "O 65%, Ca 23%"}, {"frequency_cm-1": 256, "symmetry": "Bu (⊥ b)", "relative_intensity": 40, "raman_active": false, "kinetic_energy": "O 44%, Ti 39%"}, {"frequency_cm-1": 268, "symmetry": "Bu (⊥ b)", "relative_intensity": 6, "raman_active": false, "kinetic_energy": "O 82%"}, {"frequency_cm-1": 285, "symmetry": "Au (∥ b)", "relative_intensity": 0, "raman_active": false, "kinetic_energy": "O 53%, Ti 28%"}, {"frequency_cm-1": 310, "symmetry": "Au (∥ b)", "relative_intensity": 43, "raman_active": false, "kinetic_energy": "Ti 45%, O 44%"}, {"frequency_cm-1": 314, "symmetry": "Bg", "relative_intensity": null, "raman_active": true, "kinetic_energy": "O 83%, V 16%"}, {"frequency_cm-1": 335, "symmetry": "Bg", "relative_intensity": null, "raman_active": true, "kinetic_energy": "O 91%"}, {"frequency_cm-1": 337, "symmetry": "Bu (⊥ b)", "relative_intensity": 19, "raman_active": false, "kinetic_energy": "O 77%", "motion": "stretches Ti–O"}, {"frequency_cm-1": 338, "symmetry": "Au (∥ b)", "relative_intensity": 18, "raman_active": false, "kinetic_energy": "O 95%"}, {"frequency_cm-1": 342, "symmetry": "Ag", "relative_intensity": null, "raman_active": true, "kinetic_energy": "O 97%"}, {"frequency_cm-1": 385, "symmetry": "Ag", "relative_intensity": null, "raman_active": true, "kinetic_energy": "O 92%"}, {"frequency_cm-1": 396, "symmetry": "Bg", "relative_intensity": null, "raman_active": true, "kinetic_energy": "O 89%"}, {"frequency_cm-1": 399, "symmetry": "Au (∥ b)", "relative_intensity": 6, "raman_active": false, "kinetic_energy": "O 61%, Ti 34%", "motion": "stretches Ti–O"}, {"frequency_cm-1": 410, "symmetry": "Bu (⊥ b)", "relative_intensity": 14, "raman_active": false, "kinetic_energy": "O 62%, V 26%", "motion": "stretches Ti–O"}, {"frequency_cm-1": 410, "symmetry": "Au (∥ b)", "relative_intensity": 2, "raman_active": false, "kinetic_energy": "O 65%, Ti 21%"}, {"frequency_cm-1": 414, "symmetry": "Ag", "relative_intensity": null, "raman_active": true, "kinetic_energy": "O 92%"}, {"frequency_cm-1": 444, "symmetry": "Bu (⊥ b)", "relative_intensity": 72, "raman_active": false, "kinetic_energy": "O 99%", "motion": "stretches Ti–O"}, {"frequency_cm-1": 454, "symmetry": "Bg", "relative_intensity": null, "raman_active": true, "kinetic_energy": "O 89%"}, {"frequency_cm-1": 490, "symmetry": "Ag", "relative_intensity": null, "raman_active": true, "kinetic_energy": "O 93%"}, {"frequency_cm-1": 542, "symmetry": "Au (∥ b)", "relative_intensity": 11, "raman_active": false, "kinetic_energy": "Ti 68%, O 29%", "motion": "stretches Ti–O"}, {"frequency_cm-1": 593, "symmetry": "Bu (⊥ b)", "relative_intensity": 54, "raman_active": false, "kinetic_energy": "O 69%, V 25%", "motion": "stretches V–O"}, {"frequency_cm-1": 618, "symmetry": "Bg", "relative_intensity": null, "raman_active": true, "kinetic_energy": "O 80%, V 20%", "motion": "stretches V–O"}, {"frequency_cm-1": 653, "symmetry": "Bg", "relative_intensity": null, "raman_active": true, "kinetic_energy": "O 83%, V 16%", "motion": "stretches Ti–O and V–O"}, {"frequency_cm-1": 676, "symmetry": "Au (∥ b)", "relative_intensity": 63, "raman_active": false, "kinetic_energy": "O 65%, V 31%", "motion": "stretches V–O"}, {"frequency_cm-1": 701, "symmetry": "Ag", "relative_intensity": null, "raman_active": true, "kinetic_energy": "O 72%, V 28%", "motion": "stretches V–O"}, {"frequency_cm-1": 725, "symmetry": "Bu (⊥ b)", "relative_intensity": 38, "raman_active": false, "kinetic_energy": "O 74%, V 24%", "motion": "stretches V–O"}, {"frequency_cm-1": 794, "symmetry": "Au (∥ b)", "relative_intensity": 4, "raman_active": false, "kinetic_energy": "O 96%", "motion": "stretches V–O and Ti–O"}, {"frequency_cm-1": 814, "symmetry": "Ag", "relative_intensity": null, "raman_active": true, "kinetic_energy": "O 99%", "motion": "stretches V–O and Ti–O"}, {"frequency_cm-1": 867, "symmetry": "Bg", "relative_intensity": null, "raman_active": true, "kinetic_energy": "O 88%", "motion": "stretches Ti–O and V–O"}]}, "structure": {"cell": {"a": 6.591, "b": 9.026, "c": 7.164, "beta": 112.54}, "sites": [["Ca", "4e", 0, 0.3231, 0.25], ["Ti", "4a", 0, 0, 0], ["V", "4e", 0, 0.6766, 0.25], ["O", "4e", 0, 0.0673, 0.25], ["O", "8f", 0.0999, 0.2045, 0.6036], ["O", "8f", 0.1833, 0.449, 0.9229]], "relaxed_in": "r²SCAN+U (U = 1.4 eV on Ti and 1 eV on V)", "starting_structure": "a calculated one from the Alexandria database"}, "ground_state": {"method": "r²SCAN+U", "program": "dft", "energy_above_hull_meV_per_atom": 62, "magnetic_order": "ferromagnetic", "kind_of_order_is_decided_in_this_method": false}, "notes_on_the_results": {"notes": ["The second strongest line, at 244 cm⁻¹, is 85% as strong as the strongest, so a small error could make them change places.", "The Born charges, as means over directions and each element's atoms, are 2.55 for Ca, 6.64 for Ti, 4.37 for V and −2.71 for O. A line's dipole needn't follow from the mean Born charges, since their principal values run from 5.01 to 8.10 for Ti and from −6.30 to −1.33 for O.", "The polar mode at 19 cm⁻¹ is so soft that a small error in the forces would move it far.", "The lowest vibration at Γ, at 19 cm⁻¹, is too near zero to tell whether the crystal would distort.", "The remaining notes are on the crystal's structure and ground state.", "The magnetic order is undecided, since the lowest states are too close to rank with confidence.", "The gap depends on the order: in r²SCAN+U and on the same k-points, another state, with opposed spins and no net moment, has a gap that is 0.40 eV wider."]}, "run_times": {"this_property": ["r²SCAN+U finite-difference Γ-point phonons with their ground state, 2 runs (16 atoms, spin-polarised): 7.4 min (192 k-points) and 75 min (768 k-points) on 16 vCPUs.", "r²SCAN+U single point with Berry-phase polarisation, 28 runs (16 atoms, 294 k-points, spin-polarised): 24 s to 2.2 min each on 16 vCPUs, summing to 40 min.", "HSE06 single point (16 atoms, 45 k-points, spin-polarised): 3.0 min on 16 vCPUs (Intel Xeon).", "HSE06 DFPT permittivity and Born charges with their ground state (16 atoms, 45 k-points, further k-points of its own for the field's response, spin-polarised): 9.1 min on 32 vCPUs (Intel Xeon).", "Together these used 39 vCPU-hours."]}}